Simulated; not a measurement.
{"formula": "RhIrIn2", "space_group": "Pmmm", "property": "plasma frequency and Fermi velocity", "method": {"name": "r²SCAN", "program": "The DFT code and BoltzTraP2 26.3.1", "known_error": "In our tests on 28 metals, its plasma frequencies missed the measured ones by 13% in the median and were mostly too high, most of all in the magnets Fe and FeSn, at 1.7 and 2.6 times the measured."}, "notes": ["BoltzTraP2 interpolated the bands from 504 irreducible k-points. The sums over the Fermi surface are at 300 K, without spin–orbit coupling. The plasma frequency is Drude's, unscreened. All electrons are taken to have one mean free path λ, which isn't calculated. Correlations that make electrons heavier are left out."], "structure": {"cell": {"a": 3.105, "b": 3.441, "c": 6.216}, "sites": [["Rh", "1a", 0, 0, 0], ["Ir", "1c", 0, 0, 0.5], ["In", "2t", 0.5, 0.5, 0.2484]], "relaxed_in": "r²SCAN", "starting_structure": "a calculated one from the Alexandria database"}, "values": {"plasma_frequency_eV": 5.28, "rms_fermi_velocity_1e5_m_per_s": 7.85, "resistivity_times_mean_free_path_1e-16_ohm_m2": 14.7, "lowest_plasma_frequency_eV": 4.31, "highest_plasma_frequency_eV": 6.38, "resistivity_times_mean_free_path_along_best_axis_1e-16_ohm_m2": 9.7, "resistivity_times_mean_free_path_along_worst_axis_1e-16_ohm_m2": 23.3}, "ground_state": {"method": "r²SCAN", "program": "dft", "energy_above_hull_meV_per_atom": 47, "magnetic_order": "none"}, "notes_on_the_results": {"notes": ["The plasma frequency is 6.38 eV along b, 4.94 along a and 4.31 along c, with a root mean square of 5.28. On their own k-mesh, these sums have 0.29 states per eV and atom at the Fermi level.", "The resistivity times λ is 9.70 × 10⁻¹⁶ Ω m² along b, 17.4 along a and 23.3 along c, with a harmonic mean of 14.7."]}, "run_times": {"this_property": ["r²SCAN single point with band energies, 3 runs (4 atoms, 700 k-points): from 13 s (bands at 198 k-points) to 20 s (bands at 504 k-points) on 4 vCPUs (Intel Xeon), summing to 46 s.", "BoltzTraP2, band interpolation and Boltzmann transport, 2 runs (4 atoms): 9 s (5 bands, 198 irreducible k-points) and 11 s (6 bands, 504 irreducible k-points) on 4 vCPUs (AMD EPYC).", "Together these used 4.4 vCPU-minutes."]}}